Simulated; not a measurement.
{"formula": "Li2Bi(CO3)(PO4)", "space_group": "P2_1", "property": "band gap", "method": {"name": "HSE06, without phonons or spin–orbit coupling, but for the values that name the coupling", "program": "dft", "known_error": "In our tests on 56 compounds of Tl, Pb or Bi, HSE06 without spin–orbit coupling missed the measured gap by 0.5 eV on average, and was usually too wide."}, "notes": ["HSE06's band edges were sought on its k-mesh, at points where the ground state's bands lie at or near their edges, and where its own levels pointed to a narrower gap. So a place that symmetry doesn't fix is usually taken from those bands, and is only rough.", "The change that spin–orbit coupling makes to the gap is from HSE06 made self-consistent with it.", "In our tests on 16 gaps under 4 eV, HSE06 with the coupling was 0.2 eV narrower than measured on average, and it can be 1 eV narrower in an ionic crystal.", "Coordinates of k are in the reciprocal axes of the conventional cell."], "caution": "The crystal's structure or ground state is in some doubt; see the notes after the results.", "values": {"band_gap_eV": 5.24, "gap_type": "indirect", "valence_top_at": "near k = (0.23, 0.5, −0.46)", "conduction_bottom_at": "zone-boundary point k = (0.5, 0, 0)", "least_direct_gap_eV": 5.38, "least_direct_gap_at": "near k = (0.44, 0.47, 0.28)", "band_gap_with_spin_orbit_eV": 4.31, "least_direct_gap_with_spin_orbit_eV": 4.36}, "structure": {"cell": {"a": 4.817, "b": 6.874, "c": 9.112, "beta": 99.96}, "sites": [["Li", "2a", 0.1384, 0, 0.07], ["Li", "2a", 0.3186, 0.7825, 0.7727], ["Bi", "2a", 0.225, 0.6431, 0.3436], ["C", "2a", 0.4039, 0.6084, 0.0516], ["P", "2a", 0.2279, 0.152, 0.3842], ["O", "2a", 0.0754, 0.3233, 0.296], ["O", "2a", 0.1527, 0.6761, 0.062], ["O", "2a", 0.1409, 0.9693, 0.2892], ["O", "2a", 0.162, 0.1355, 0.5427], ["O", "2a", 0.4415, 0.0446, 0.8287], ["O", "2a", 0.45, 0.6864, 0.5951], ["O", "2a", 0.4882, 0.6067, 0.9278]], "relaxed_in": "r²SCAN", "starting_structure": "a calculated one from the Alexandria database"}, "ground_state": {"method": "r²SCAN", "program": "dft", "energy_above_hull_meV_per_atom": 41, "band_gap_eV": 4.39, "band_gap_with_spin_orbit_eV": 3.49, "magnetic_order": "none"}, "notes_on_the_results": {"notes": ["The remaining notes are on the crystal's structure and ground state.", "Learned potentials relaxed some other structures of this formula and put them higher, and DFT didn't calculate them, so one may still be lower."]}, "run_times": {"this_property": ["HSE06 single point with band energies, 2 runs (24 atoms, 16 k-points): 35 s (bands at 6 k-points) and 36 s (bands at 4 k-points) on 16 vCPUs (Intel Xeon).", "HSE06+SOC single point with band energies (24 atoms, 16 k-points, bands at 4 k-points): 5.6 min on 16 vCPUs (Intel Xeon).", "Together these used 1.8 vCPU-hours."]}}